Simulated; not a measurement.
{"material": "amorphous Si₆₂Mg₃₈ oxide", "family": "silicate glasses and oxynitrides", "design": {"base": "Si", "second": "Mg", "second_percent": 38, "third": null, "third_percent": 0, "fourth": null, "fourth_percent": 0, "nitrogen": 0}, "nominal_atomic_percent": {"Mg": 14.5, "O": 61.83, "Si": 23.66}, "method": "One cell of this glass, which learned potentials quenched from the melt and DFT then relaxed. One cell's values scatter about the glass's. Springs kept the hot anions from pairing. So fast a quench leaves more disorder than a real glass has, and the composition may really crystallise or unmix. VASP then calculated the cells in r²SCAN+rVV10 at one k-point, without spin. A cell counts as relaxed if no force is over 0.15 eV/Å. A learned potential proposes how the ions follow a strain or a field, and directions in which it slides are pinned. That can leave one cell's modulus a fifth too high. The moduli are Voigt's averages, an upper bound. Neighbours are counted within 1.32 times the cation's usual distance to its three nearest anions, and their means are over the cations. The mean bond length averages each kind of bond's median. The formation energy is from the elements' crystals and molecules, whose runs had their own cutoff and k-meshes, with no correction. The electrons' responses are plain r²SCAN's. The spectrum is of independent electrons on a finer mesh, with the empty bands raised by HSE06's shift. Tauc's line is fitted where α is 30,000 to 200,000 per cm, and no gap is given where it ends well below the cells' lowest transitions. The index is at 633 nm, from ε∞ in a finite field, with that spectrum's dispersion.", "check_against_measurements": {"summary": "Against measurements on dense films and bulk glasses of oxides and oxynitrides, this method's mean error, and its root-mean-square error in a change, were: density 1% low and 5% (45 cases); Young's modulus 18% low and 21% (29 cases); index 1% high and 3% (34 cases); dielectric constant κ 3% low and 37% (76 cases); Tauc gap 13% low and 23% (31 cases, and 1 with no value). Over amorphous materials of all sorts, they were 1% high and 2% for 50 bond lengths, and 1% high and 13% for 53 coordination numbers. No formation energy or thermal conductivity was compared.", "properties": {"density": {"bar": "met", "least_change_taken_as_resolved": "12%"}, "Young's modulus": {"bar": "missed, with an error in a change of 21% (23% among films), against a bar of 11% and 64% for predicting no change", "least_change_taken_as_resolved": "26%"}, "refractive index": {"bar": "missed, with an error in a change of 4.1% among films, against a bar of 3.5% and 19% for predicting no change", "least_change_taken_as_resolved": "7%"}, "dielectric constant κ": {"bar": "missed, with an error in a change of 37% (45% among films), against a bar of 15% and 90% for predicting no change", "least_change_taken_as_resolved": "45%"}, "Tauc gap": {"bar": "missed, with an error in a change of 23%, against a bar of 9% and 39% for predicting no change", "least_change_taken_as_resolved": "26%"}, "mean bond length": {"bar": "missed, with an error in a change of 2.7% among films, against a bar of 2% and 22% for predicting no change", "least_change_taken_as_resolved": "4%"}, "mean coordination number": {"bar": "missed, with an error in a change of 13% (15% among films), against a bar of 10% and 69% for predicting no change", "least_change_taken_as_resolved": "17%"}}}, "atoms_in_the_cell": {"Mg": 15, "O": 63, "Si": 24}, "density_g_per_cm3": 2.603, "youngs_modulus_gpa": 74.375, "mean_coordination": 4.179, "mean_bond_length_angstrom": 1.78, "formation_energy_ev_per_atom": -2.962, "static_dielectric_constant": 5.966, "refractive_index": 1.553, "tauc_gap_ev": 6.281, "bulk_modulus_gpa": 52.525, "shear_modulus_gpa": 29.42, "electronic_dielectric_constant": 2.38, "hse06_gap_between_levels_at_gamma_ev": 5.719, "failures": [], "structure_from_the_learned_potential": {"cubic_cell_side_angstrom": 10.962, "positions_angstrom": {"Mg": [[2.753, 2.485, 10.51], [8.257, 2.884, 10.532], [9.388, 7.615, 1.873], [10.665, 7.164, 4.802], [0.1, 9.357, 6.561], [2.493, 5.148, 10.953], [1.958, 6.726, 2.355], [2.398, 9.644, 2.053], [8.431, 10.515, 8.535], [8.258, 5.696, 9.936], [5.212, 0.207, 3.209], [7.245, 4.699, 6.796], [3.908, 10.084, 6.269], [7.58, 1.403, 5.292], [8.207, 0.215, 1.812]], "O": [[9.339, 9.611, 2.359], [8.859, 8.376, 8.653], [4.857, 9.3, 10.89], [9.344, 6.521, 3.547], [4.423, 10.78, 7.934], [3.103, 8.103, 3.047], [5.783, 1.575, 4.474], [1.5, 9.562, 0.166], [0.235, 5.051, 7.93], [10.726, 2.512, 8.39], [7.44, 0.388, 6.97], [8.658, 3.953, 3.355], [5.687, 8.007, 2.62], [5.928, 7.523, 9.032], [3.223, 2.106, 8.537], [5.135, 6.03, 0.722], [9.575, 4.256, 9.943], [2.737, 4.931, 1.989], [3.867, 10.802, 1.818], [2.452, 6.389, 7.435], [6.965, 7.824, 0.374], [1.396, 1.241, 6.878], [0.932, 5.819, 5.367], [10.72, 0.726, 0.743], [10.237, 10.824, 7.579], [6.832, 4.351, 10.494], [4.825, 7.115, 4.909], [4.658, 9.709, 4.446], [6.296, 0.101, 1.489], [7.394, 6.014, 2.125], [2.04, 1.855, 1.254], [8.552, 1.256, 3.651], [3.676, 2.963, 3.644], [0.431, 8.12, 2.481], [7.719, 2.879, 6.735], [8.518, 2.177, 1.319], [4.491, 0.959, 10.429], [8.236, 1.544, 9.15], [10.765, 2.386, 2.763], [5.657, 5.915, 6.816], [9.854, 7.689, 6.47], [2.203, 3.848, 6.728], [3.691, 1.783, 5.96], [2.934, 8.244, 9.195], [4.913, 5.246, 3.468], [0.436, 7.949, 9.332], [7.148, 8.057, 6.757], [8.252, 5.957, 7.924], [4.016, 4.138, 10.284], [9.942, 9.79, 10.343], [1.007, 0.457, 9.397], [0.89, 10.807, 2.774], [1.288, 3.879, 10.095], [2.059, 9.049, 6.749], [5.187, 3.984, 5.579], [7.139, 5.53, 4.81], [5.807, 2.096, 8.382], [7.031, 9.961, 9.712], [4.4, 8.236, 7.096], [10.796, 9.264, 4.68], [9.455, 7.116, 10.929], [5.091, 3.561, 1.529], [1.969, 6.973, 0.369]], "Si": [[4.538, 8.225, 3.775], [8.131, 5.472, 3.491], [6.195, 6.952, 1.516], [10.779, 9.534, 3.124], [0.329, 10.655, 10.631], [1.396, 5.294, 6.791], [4.028, 4.184, 2.62], [7.316, 1.754, 7.845], [10.945, 3.96, 9.14], [1.766, 8.129, 10.268], [9.897, 8.22, 9.873], [4.944, 10.789, 0.614], [0.726, 1.352, 1.931], [5.343, 4.459, 0.168], [8.558, 7.432, 7.334], [9.116, 2.501, 2.777], [5.78, 7.433, 7.407], [0.263, 1.038, 8.031], [4.58, 1.117, 8.77], [2.595, 2.33, 7.029], [5.425, 5.576, 5.031], [2.856, 7.937, 7.595], [4.634, 2.613, 4.908], [6.198, 8.714, 10.148]]}}, "structure_relaxed_by_dft": {"cubic_cell_side_angstrom": 10.929, "positions_angstrom": {"Mg": [[2.746, 2.486, 10.471], [8.246, 2.882, 10.503], [9.35, 7.61, 1.86], [10.63, 7.149, 4.783], [0.097, 9.331, 6.534], [2.486, 5.138, 10.911], [1.934, 6.679, 2.365], [2.365, 9.581, 2.058], [8.41, 10.471, 8.518], [8.235, 5.679, 9.913], [5.18, 0.202, 3.204], [7.203, 4.664, 6.793], [3.88, 10.086, 6.254], [7.579, 1.377, 5.283], [8.167, 0.225, 1.796]], "O": [[9.297, 9.596, 2.333], [8.825, 8.354, 8.63], [4.822, 9.266, 10.861], [9.314, 6.512, 3.529], [4.398, 10.732, 7.937], [3.075, 8.057, 3.057], [5.792, 1.562, 4.456], [1.508, 9.544, 0.158], [0.246, 5.044, 7.882], [10.692, 2.514, 8.331], [7.413, 0.362, 6.958], [8.631, 3.939, 3.359], [5.661, 7.991, 2.626], [5.918, 7.503, 9.01], [3.211, 2.105, 8.506], [5.103, 6.02, 0.717], [9.549, 4.247, 9.903], [2.712, 4.893, 1.98], [3.828, 10.75, 1.827], [2.468, 6.367, 7.39], [6.946, 7.811, 0.387], [1.395, 1.226, 6.833], [0.947, 5.806, 5.315], [10.709, 0.752, 0.734], [10.198, 10.785, 7.557], [6.819, 4.343, 10.464], [4.797, 7.089, 4.912], [4.623, 9.687, 4.445], [6.262, 0.104, 1.494], [7.351, 5.981, 2.122], [2.064, 1.877, 1.257], [8.56, 1.233, 3.647], [3.662, 2.928, 3.644], [0.433, 8.12, 2.449], [7.711, 2.855, 6.714], [8.498, 2.175, 1.319], [4.462, 0.968, 10.413], [8.221, 1.529, 9.135], [10.751, 2.409, 2.76], [5.633, 5.892, 6.812], [9.841, 7.654, 6.459], [2.211, 3.833, 6.673], [3.704, 1.748, 5.948], [2.939, 8.216, 9.16], [4.877, 5.219, 3.473], [0.441, 7.924, 9.303], [7.133, 8.033, 6.721], [8.219, 5.93, 7.904], [4.005, 4.122, 10.245], [9.917, 9.769, 10.313], [1.013, 0.467, 9.355], [0.885, 10.79, 2.768], [1.289, 3.87, 10.047], [2.048, 9.03, 6.721], [5.181, 3.956, 5.583], [7.113, 5.516, 4.804], [5.791, 2.088, 8.358], [7.004, 9.952, 9.699], [4.398, 8.233, 7.069], [10.751, 9.234, 4.658], [9.426, 7.087, 10.896], [5.084, 3.548, 1.529], [1.977, 6.959, 0.379]], "Si": [[4.51, 8.199, 3.78], [8.102, 5.457, 3.485], [6.164, 6.936, 1.518], [10.732, 9.524, 3.105], [0.339, 10.637, 10.595], [1.408, 5.279, 6.744], [4.003, 4.152, 2.616], [7.301, 1.735, 7.827], [10.914, 3.955, 9.091], [1.775, 8.109, 10.236], [9.868, 8.198, 9.846], [4.906, 10.755, 0.622], [0.746, 1.371, 1.929], [5.328, 4.449, 0.166], [8.535, 7.402, 7.311], [9.101, 2.492, 2.779], [5.766, 7.417, 7.385], [0.261, 1.036, 7.99], [4.562, 1.114, 8.754], [2.592, 2.317, 6.994], [5.4, 5.554, 5.031], [2.858, 7.919, 7.559], [4.638, 2.589, 4.9], [6.175, 8.696, 10.126]]}}, "run_times": ["melt and quench on the learned potential PET-MAD-S 1.6 (with VASP's single points, to correct its pressure), 6 runs (100 to 102 atoms): 2,893 to 5,932 s each on 4 vCPUs (AMD EPYC, Intel Xeon).", "r²SCAN+rVV10 relaxation in VASP, 6 runs (100 to 102 atoms): 327 to 558 s each on 16 vCPUs (AMD EPYC).", "r²SCAN response to a field in VASP, 4 runs (100 to 102 atoms): 674 to 1,552 s each on 16 vCPUs (AMD EPYC, Intel Xeon).", "r²SCAN response to a field in VASP (again, by damped steps, as the Born charges had missed their sum rule), 2 runs (100 to 102 atoms): 2,583 to 2,955 s each on 16 vCPUs (AMD EPYC).", "r²SCAN+rVV10 force constants in VASP, 4 runs (100 to 102 atoms): 456 to 730 s each on 16 vCPUs (AMD EPYC, Intel Xeon).", "r²SCAN+rVV10 elastic constants in VASP, 6 runs (100 to 102 atoms): 575 to 1,168 s each on 16 vCPUs (AMD EPYC, Intel Xeon).", "HSE06 levels in VASP, 4 runs (100 to 102 atoms): 77 to 214 s each on 16 vCPUs (AMD EPYC, Intel Xeon).", "r²SCAN optical spectrum in VASP, 4 runs (100 to 102 atoms): 287 to 624 s each on 16 vCPUs (AMD EPYC, Intel Xeon)."]}